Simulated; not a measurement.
{"formula": "CuS2O5", "space_group": "C2/c", "property": "band gap and magnetic moments under pressure", "method": {"name": "r²SCAN+rVV10, from cells of slightly less and more volume with the shape and atoms relaxed, at 0 K", "program": "dft", "known_error": "In our tests of r²SCAN on nine mostly stiff crystals without moments, the gap's dE/d ln V was on average 1.0 eV from the measured one and its dE/dP 7 meV per GPa, though a soft crystal's error per GPa can be many times that, and those tests say nothing of a magnet's slopes."}, "notes": ["Its molecules, chains or layers are only weakly bound to one another, so the modulus, and any slope per GPa, is rough.", "The remaining notes are on the crystal's structure and ground state.", "r²SCAN binds monovalent Cu in oxides too weakly against divalent Cu and the metal, by about 0.1 eV for each Cu atom in our test against measurement. So it makes Cu₂O unstable against CuO and Cu, though the real one is stable.", "Without a U, the gap in r²SCAN+rVV10 of a compound with moments on an open d shell can be several times too narrow.", "r²SCAN+rVV10 can choose the wrong magnetic order, or give one to a crystal that really has none."], "caution": "Some of these results are doubtful; see the notes after them.", "structure": {"cell": {"a": 12.43, "b": 4.637, "c": 8.043, "beta": 111.8}, "sites": [["Cu", "4a", 0, 0, 0], ["S", "8f", 0.1296, 0.4165, 0.3261], ["O", "4e", 0, 0.5991, 0.25], ["O", "8f", 0.1211, 0.2383, 0.4763], ["O", "8f", 0.1217, 0.2245, 0.1729]], "relaxed_in": "r²SCAN+rVV10", "starting_structure": "a calculated one from the Open Quantum Materials Database"}, "values": {"gap_slope_with_pressure_meV_per_GPa": 0.2, "gap_slope_with_log_volume_eV": 0.0, "least_direct_gap_slope_with_log_volume_eV": 0.04, "log_moment_slope_with_log_volume": -0.05, "hydrostatic_bulk_modulus_GPa": 21.1}, "ground_state": {"method": "r²SCAN+rVV10", "program": "dft", "energy_above_hull_meV_per_atom": 101, "band_gap_eV": 1.32, "magnetic_order": "antiferromagnetic"}, "notes_on_the_results": {"notes": ["With 2% less and more volume (steps of 0.02 in ln V), and the shape and atoms relaxed, in the same magnetic order, the pressure changes by +0.46 and −0.39 GPa, which is a bulk modulus of 21.1 GPa. Each 1% of volume changes a by 0.33%, b by 0.55% and c by 0.00%, and the angles too.", "The r²SCAN+rVV10 gap changes by 0 meV when squeezed and by 0 meV when stretched, so dE/d ln V is 0.00 eV and dE/dP is 0.2 meV per GPa.", "The least direct gap changes by −1 meV when squeezed and by 0 meV when stretched, so its dE/d ln V is 0.04 eV and its dE/dP is −1.8 meV per GPa.", "The integral of the spin density's size, which is 0.12 μB per atom, changes by +0.10% when squeezed and by −0.10% when stretched, so d ln m/d ln V is −0.05.", "A slope of under 1 eV in the volume is within the method's error, so even its sign is unsure."]}, "run_times": {"this_property": ["r²SCAN+rVV10 relaxation in a fixed cell, 9 runs (32 atoms, 96 k-points, spin-polarised): from 16 s (2 steps) to 1.9 min (5 steps) on 16 vCPUs, summing to 7.6 min.", "r²SCAN+rVV10 single point with band energies, 3 runs (32 atoms, 96 k-points, bands at 32 k-points, spin-polarised): 21 to 24 s each on 16 vCPUs (AMD EPYC), summing to 68 s.", "Together these used 2.3 vCPU-hours."]}}